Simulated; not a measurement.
{"formula": "ZrCo2Ga3", "space_group": "P6/mmm", "property": "orbital make-up of the electronic states", "method": {"name": "r²SCAN, with Löwdin's projections of the states", "program": "our DFT code", "known_error": "In our tests on 61 crystals, our DFT code and VASP agreed within 0.05 eV on a centre and 1 point on a share nine times in ten, but another choice of orbitals often changes a share by 10 to 60% of itself, and typically moves a centre by 0.1 eV, or by 0.3 for an early metal's d and 0.7 for a metal's p."}, "notes": ["Our DFT code projects the states on free atoms' orbitals, made orthogonal by Löwdin's method, and our own script averages over energy, so counts and shares are approximate.", "A shell's centre is the mean energy of the middle 80% of its filled states, over all its element's atoms, and its marks are the means around their 10% and 90% points. Its count includes its share of the bonds, so a formally empty shell has one too.", "Energies are from the Fermi level, and states are counted down to −12 eV, or −17 for Zr 4d, Ga 4s and Ga 4p. A shell may have gaps between its marks, so its centre is a mean and needn't be a level. Weight in a distant band can pull a mark far out, and the centre too.", "Densities of states are of both spins, and are converged to about 5%, except beside narrow peaks and in dips. Those at the Fermi level are averaged over about 0.1 eV, so beside a steep edge they take in its tail.", "The rest of the states lies in shells that aren't named, such as most elements' outer s, or in no orbital, as between the atoms. Most metals' empty p shells aren't projected on, so their neighbours' counts and shares take in part of that weight.", "The remaining notes are on the crystal's structure and ground state.", "r²SCAN puts the magnetic metals Cr, Fe and Co too low in energy beside many of their compounds, so one that has been made can seem unstable, most of all where that element is among its competing phases."], "caution": "The crystal's structure or ground state is in some doubt; see the notes after the results.", "structure": {"cell": {"a": 5.027, "c": 3.918}, "sites": [["Zr", "1a", 0, 0, 0], ["Co", "2c", "1/3", "2/3", 0], ["Ga", "3g", 0.5, 0, 0.5]], "relaxed_in": "r²SCAN", "starting_structure": "a calculated one from the Alexandria database"}, "values": {"filled_shells": {"Zr 4d": {"electrons_per_atom": 2.9, "centre_eV": -2.15, "lower_mark_eV": -5.7, "upper_mark_eV": -0.5}, "Co 3d": {"electrons_per_atom": 8.0, "centre_eV": -1.75, "lower_mark_eV": -3.3, "upper_mark_eV": -0.5}, "Ga 4s": {"electrons_per_atom": 1.0, "centre_eV": -7.62, "lower_mark_eV": -10.9, "upper_mark_eV": -3.3}, "Ga 4p": {"electrons_per_atom": 2.4, "centre_eV": -4.19, "lower_mark_eV": -9.0, "upper_mark_eV": -1.2}}, "states_at_the_fermi_level_per_eV_per_atom": 0.34, "mean_states_per_eV_per_atom_in_ranges_from_the_fermi_level": {"−1.5 to 0 eV": 1.07, "−0.3 to 0 eV": 0.52, "0 to 0.3 eV": 0.48, "0 to 1.5 eV": 0.42}, "shares_at_the_fermi_level_percent": {"Co 3d": 64, "Zr 4d": 17, "Ga 4p": 16, "the rest": 2}, "states_at_the_fermi_level_per_eV_per_atom_of_its_element": {"Zr 4d": 0.35, "Co 3d": 0.65, "Ga 4s": 0.002, "Ga 4p": 0.11}}, "ground_state": {"method": "r²SCAN", "program": "our DFT code", "energy_above_hull_meV_per_atom": 76, "magnetic_order": "antiferromagnetic"}, "notes_on_the_results": {"notes": ["Within 1.5 eV of the Fermi level the density of states, per eV and atom and averaged over about 0.1 eV, is highest (1.63) at −1.15 eV. It stays above half of that from −2.03 to −0.23 eV, which reaches beyond those 1.5 eV. Within 1.5 eV of the Fermi level it is lowest (0.30) at +1.40 eV.", "The remaining notes are on the crystal's structure and ground state.", "DFT often gives a metal weak moments that the real one lacks, so this one's may not be real."]}, "run_times": {"this_property": ["Our DFT code, r²SCAN single point with density of states (12 atoms, 9×9×9 k-mesh, 16×16×16 k-mesh for the density of states, spin-polarised): 75 s on 16 vCPUs (AMD EPYC)."]}}